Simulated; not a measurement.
{"formula": "Rb3KMn2Cl8", "space_group": "P-3m1", "property": "magnetic ordering temperature, exchange couplings and magnons", "method": {"name": "r²SCAN+U+rVV10 (U = 1.7 eV on Mn) fit to collinear orders' energies, with a classical Monte Carlo", "program": "The DFT code and UppASD 6.0.2", "known_error": "On oxides and fluorides with a U it was mostly too low, and came within a quarter of the measured ordering temperature for 7 of 9 in our first test but only 1 of 11 in a second, where it gave 0.1 to 2 times the measured one, and it was far too high for a ferromagnetic iodide."}, "notes": ["These values belong to the calculated collinear order, which may well not be the real one, and another order would have others.", "The couplings are from the energies of collinear orders, with the relaxed crystal held. 12 runs were made, in cells of up to 28 atoms. The k-meshes have 9 to 18 points.", "The model leaves out anisotropy, which can hold a collinear order against a small gain.", "The Curie–Weiss temperature is much rougher than an ordering temperature, and can have the wrong sign where couplings compete.", "A coupling's neighbours are the number of such pairs that an atom of its first site has, on average.", "With the same couplings, quantum spins S would have mean-field and Curie–Weiss temperatures (S + 1)/S times as large as these classical ones.", "With a U the couplings and magnons may still be too strong. Classical spins order too low, which can hide that in the temperature.", "The remaining notes are on the crystal's structure and ground state.", "In our tests on five chlorides and bromides, the gap in r²SCAN with a U was up to 1.5 eV too narrow.", "r²SCAN+U+rVV10 can choose the wrong magnetic order, or give one to a crystal that really has none."], "caution": "Some of these results are doubtful; see the notes after them.", "values": {"neel_temperature_K": null, "mean_field_temperature_K": null, "curie_weiss_temperature_K": -3.1, "model_keeps_the_order": false, "magnon_bandwidth_meV": null, "mean_spins_with_what_they_induce_μB": {"Mn": 5.0}, "chief_couplings": [{"pair": "Mn–Mn", "distance_Å": 5.46, "neighbours": 3, "spins": "opposed", "J_meV": -0.05}, {"pair": "Mn–Mn", "distance_Å": 7.36, "neighbours": 3, "spins": "opposed", "J_meV": -0.08}, {"pair": "Mn–Mn", "distance_Å": 7.46, "neighbours": 6, "spins": "parallel", "J_meV": -0.07}]}, "structure": {"cell": {"a": 7.461, "c": 9.326}, "sites": [["Rb", "1a", 0, 0, 0], ["Rb", "2d", "1/3", "2/3", 0.3975], ["K", "1b", 0, 0, 0.5], ["Mn", "2d", "1/3", "2/3", 0.8199], ["Cl", "2d", "1/3", "2/3", 0.0663], ["Cl", "6i", 0.1704, 0.8296, 0.7037]], "relaxed_in": "r²SCAN+U+rVV10 (U = 1.7 eV on Mn)", "starting_structure": "a calculated one from the Alexandria database"}, "ground_state": {"method": "r²SCAN+U+rVV10", "program": "dft", "energy_above_hull_meV_per_atom": 90, "magnetic_order": "antiferromagnetic", "kind_of_order_is_decided_in_this_method": false}, "notes_on_the_results": {"notes": ["They are fitted to E = −Σ J e·e over pairs of unit vectors, so a positive J favours parallel spins. There are 5 couplings, out to 9.3 Å, which take in those of longer bonds. Of the couplings, 2 are too small to tell from none, and taken as none. The fit misses the energies by 0.02 meV per spin, where those energies span 0.51 meV per spin. So large a misfit could hide weak couplings that matter, so the results are rough. One of the orders lies 0.11 meV per spin below the calculated order.", "All of one atom's couplings add up to: Mn −0.01 meV. In such a sum each counts as positive where it favours this order. In the model, parallel spins lie 0.39 meV per spin above this order, with the structure held.", "Cooled in UppASD, the model ends in a spiral or canted state, 0.14 meV per spin below this order. In that state the Mn–Mn pairs at 7.36 Å that are opposed in this order have a mean cosine of −0.32, and the Mn–Mn pairs at 7.46 Å that are parallel in this order have a mean cosine of −0.34.", "In a classical Monte Carlo (UppASD) the cooled state orders at 0.33 K, against 1.0 K in mean field. Since that state isn't the collinear order that was calculated, neither of its temperatures is given as a value. In one direction its order has next to no stiffness, since its layers or chains are hardly coupled or since couplings cancel, and a lone layer or chain of such spins never quite orders. So the Monte Carlo's figure is only an estimate: the temperature at which the order spreads across the finite sample that was simulated, or across one of its layers. Whether and where the real crystal orders would depend on its anisotropy and on quantum fluctuations, which are left out.", "The remaining notes are on the crystal's structure and ground state.", "The magnetic order is undecided, since the lowest states are too close to rank with confidence.", "The gap depends on the order: in r²SCAN+U+rVV10 and on the same k-points, another state, with a net moment of 10.0 μB per formula unit, has a gap that is 0.08 eV narrower."]}, "run_times": {"this_property": ["r²SCAN+U+rVV10 single point, 5 runs (spin-polarised): from 15 s (14 atoms, 18 k-points) to 28 s (28 atoms, 9 k-points) on 4 vCPUs (Intel Xeon), summing to 1.9 min.", "r²SCAN+U+rVV10 single point, 7 runs (28 atoms, 12 k-points, spin-polarised): 6 to 20 s each on 16 vCPUs, summing to 66 s.", "UppASD, classical Heisenberg Monte Carlo temperature scan with the model's ground state (2 spins and 12 couplings per cell, supercells of some thousands of spins): 40 s on 16 vCPUs (AMD EPYC).", "Together these used 36 vCPU-minutes."]}}